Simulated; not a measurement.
{"formula": "Sc2InN", "space_group": "Cmcm", "property": "orbital make-up of the electronic states", "method": {"name": "r²SCAN, with Löwdin's projections of the states", "program": "our DFT code", "known_error": "In our tests on 61 crystals, our DFT code and VASP agreed within 0.05 eV on a centre and 1 point on a share nine times in ten, but another choice of orbitals often changes a share by 10 to 60% of itself, and typically moves a centre by 0.1 eV, or by 0.3 for an early metal's d and 0.7 for a metal's p."}, "notes": ["Our DFT code projects the states on free atoms' orbitals, made orthogonal by Löwdin's method, and our own script averages over energy, so counts and shares are approximate.", "A shell's centre is the mean energy of the middle 80% of its filled states, over all its element's atoms, and its marks are the means around their 10% and 90% points. Its count includes its share of the bonds, so a formally empty shell has one too.", "What a shell has below the lowest energy that is counted, as in the 2s bands of N, O and F, is left out, so its count can be short.", "Energies are from the Fermi level, and states are counted down to −12 eV, or −17 for In 5s. A shell may have gaps between its marks, so its centre is a mean and needn't be a level. Weight in a distant band can pull a mark far out, and the centre too.", "Densities of states are of both spins, and are converged to about 5%, except beside narrow peaks and in dips. Those at the Fermi level are averaged over about 0.1 eV, so beside a steep edge they take in its tail.", "The rest of the states lies in shells that aren't named, such as most elements' outer s, or in no orbital, as between the atoms. Most metals' empty p shells aren't projected on, so their neighbours' counts and shares take in part of that weight.", "The d shell of Sc is wide enough to take in part of the neighbours' states, so its weight in the filled states and at the Fermi level can be too high.", "These states are calculated without spin–orbit coupling, which would split In 5p."], "caution": "The crystal's structure or ground state is in some doubt; see the notes after the results.", "structure": {"cell": {"a": 3.265, "b": 18.291, "c": 4.515}, "sites": [["Sc", "4c", 0, 0.1202, 0.25], ["Sc", "4c", 0, 0.2862, 0.25], ["In", "4c", 0, 0.4538, 0.25], ["N", "4c", 0, 0.703, 0.25]], "relaxed_in": "r²SCAN", "starting_structure": "a calculated one from the Alexandria database"}, "values": {"filled_shells": {"Sc 3d": {"electrons_per_atom": 1.7, "centre_eV": -2.51, "lower_mark_eV": -5.2, "upper_mark_eV": -0.3}, "In 5s": {"electrons_per_atom": 1.1, "centre_eV": -6.28, "lower_mark_eV": -8.8, "upper_mark_eV": -2.9}, "In 5p": {"electrons_per_atom": 2.4, "centre_eV": -2.97, "lower_mark_eV": -6.8, "upper_mark_eV": -1.0}, "N 2p": {"electrons_per_atom": 4.2, "centre_eV": -4.26, "lower_mark_eV": -5.3, "upper_mark_eV": -3.4}}, "states_at_the_fermi_level_per_eV_per_atom": 0.34, "mean_states_per_eV_per_atom_in_ranges_from_the_fermi_level": {"−1.5 to 0 eV": 0.33, "−0.3 to 0 eV": 0.34, "0 to 0.3 eV": 0.41, "0 to 1.5 eV": 0.55}, "shares_at_the_fermi_level_percent": {"Sc 3d": 77, "In 5p": 13, "N 2p": 3, "In 5s": 1, "the rest": 6}, "states_at_the_fermi_level_per_eV_per_atom_of_its_element": {"Sc 3d": 0.52, "In 5s": 0.018, "In 5p": 0.18, "N 2p": 0.037}}, "ground_state": {"method": "r²SCAN", "program": "our DFT code", "energy_above_hull_meV_per_atom": 80, "magnetic_order": "ferromagnetic", "kind_of_order_is_decided_in_this_method": false}, "notes_on_the_results": {"notes": ["Within 1.5 eV of the Fermi level the density of states, per eV and atom and averaged over about 0.1 eV, is highest (0.78) at +1.40 eV. Within 1.5 eV of the Fermi level it is lowest (0.21) at −1.35 eV.", "The remaining notes are on the crystal's structure and ground state.", "The magnetic order is undecided, since a rougher run with opposed spins, which are slight within the atomic spheres, ended near or below parallel spins and wasn't followed up. DFT often gives a metal weak moments that the real one lacks, so this one's may not be real."]}, "run_times": {"this_property": ["Our DFT code, r²SCAN single point with density of states (8 atoms, 968 k-points, 6,000-point k-mesh for the density of states, spin-polarised): 90 s on 16 vCPUs (AMD EPYC)."]}}